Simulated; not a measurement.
{"formula": "AlF3", "space_group": "P4/mbm", "property": "surface energy and band edges", "of": {"face": "(2 1 0)", "terminations": ["2 F, with F at 0.14 Å beneath it as cut", "F, with F at 0.18 Å, F at 0.35 Å and Al3F5 at 1.15 Å beneath it as cut"]}, "method": {"name": "r²SCAN on a slab", "program": "dft"}, "notes": ["The cut breaks 8.7 Al–F (1.78 to 1.83 Å) bonds per nm², for the two new faces together.", "The slab's two sides differ, so its energy and stress are their means, and any pair of numbers is in the order of the terminations.", "The slab is bare and stoichiometric. A learned potential (PET-OMat) chose its cut.", "The remaining notes are on the crystal's structure and ground state.", "The gap of a halide in r²SCAN is typically 25 to 35% too narrow, by our tests."], "caution": "Some of these results are doubtful; see the notes after them.", "structure": {"cell": {"a": 11.488, "c": 3.597}, "sites": [["Al", "2c", 0, 0.5, 0.5], ["Al", "8j", 0.0759, 0.208, 0.5], ["F", "2d", 0, 0.5, 0], ["F", "4h", 0.2845, 0.7845, 0.5], ["F", "8i", 0.0773, 0.2085, 0], ["F", "8j", 0.0002, 0.3446, 0.5], ["F", "8j", 0.0671, 0.8588, 0.5]], "relaxed_in": "r²SCAN", "starting_structure": "a calculated one from the Materials Project", "slab": {"atoms": 120, "thickness_A": 15.4, "surface_cell": {"a": 3.6, "b": 25.69, "gamma": 90.0}}}, "values": {"mean_surface_energy_J_per_m2": null, "ionisation_energy_eV": null, "electron_affinity_eV": null}, "ground_state": {"method": "r²SCAN", "program": "dft", "energy_above_hull_meV_per_atom": 15, "magnetic_order": "none"}, "notes_on_the_results": {"notes": ["As cut, the slab has an electric field inside, from a polar cut or from charge that passes between its sides, and it wasn't relaxed. Another termination of this face needn't have one. Such a field tilts a slab's levels, and makes its energy depend on its thickness. So its figures are unreliable, and none is given as a value.", "The remaining notes are on the crystal's structure and ground state.", "The crystal lies 15 meV per atom above another structure of this formula, a measured one (COD 1000467) in space group R-3c."], "on_the_method": {"known_error": "None applies, since it gives no value."}}, "run_times": {"this_property": ["The learned potential PET-OMat, first guess at the structure, which DFT may not use (40 atoms): 9 s on 4 vCPUs (AMD EPYC).", "The learned potential PET-OMat, screening and relaxations of candidate slabs, 5 runs: from 1.8 min to 6.6 min (both of those: at most 128 atoms, 1 face) on 16 vCPUs, summing to 23 min.", "r²SCAN relaxation in a fixed cell, 6 runs (cell with vacuum): from 22 s (80 atoms, 5 k-points, 7 steps) to 4.4 min (200 atoms, 11 k-points, 9 steps) on 16 vCPUs (AMD EPYC), summing to 8.6 min.", "r²SCAN single point, 5 runs (40 atoms): from 16 s (30 k-points) to 46 s (12 k-points, cell with vacuum) on 4 vCPUs (AMD EPYC), summing to 2.4 min.", "r²SCAN single point, 12 runs: from 10 s (80 atoms, 4 k-points, cell with vacuum) to 24 min (200 atoms, 32 k-points, cell with vacuum) on 16 vCPUs (AMD EPYC), summing to 49 min.", "r²SCAN single point with band energies, 2 runs (cell with vacuum): 1.9 min (120 atoms, 12 k-points, bands at 23 k-points) and 8.7 min (200 atoms, 32 k-points, bands at 16 k-points) on 16 vCPUs (AMD EPYC).", "r²SCAN single point with band energies, 2 runs (40 atoms, bands at 1 k-point): 16 s (12 k-points) and 21 s (20 k-points) on 4 vCPUs (AMD EPYC).", "HSE06 single point with band energies (40 atoms, 12 k-points, bands at 1 k-point): 18 s on 16 vCPUs (AMD EPYC).", "HSE06 single point, 2 runs (cell with vacuum): 67 s (80 atoms, 4 k-points) and 8.0 min (120 atoms, 6 k-points) on 16 vCPUs (AMD EPYC).", "Together these used 27 vCPU-hours.", "These runs were for 5 cuts of its faces together."]}}